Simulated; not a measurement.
{"formula": "Sr5Pd2", "space_group": "C2/c", "property": "orbital make-up of the electronic states", "method": {"name": "r²SCAN, with Löwdin's projections of the states", "program": "our DFT code", "known_error": "In our tests on 61 crystals, our DFT code and VASP agreed within 0.05 eV on a centre and 1 point on a share nine times in ten, but another choice of orbitals often changes a share by 10 to 60% of itself, and typically moves a centre by 0.1 eV, or by 0.3 for an early metal's d and 0.7 for a metal's p."}, "notes": ["Our DFT code projects the states on free atoms' orbitals, made orthogonal by Löwdin's method, and our own script averages over energy, so counts and shares are approximate.", "A shell's centre is the mean energy of the middle 80% of its filled states, over all its element's atoms, and its marks are the means around their 10% and 90% points. Its count includes its share of the bonds, so a formally empty shell has one too.", "Energies are from the Fermi level, and states are counted down to −12 eV. A shell may have gaps between its marks, so its centre is a mean and needn't be a level. Weight in a distant band can pull a mark far out, and the centre too.", "Densities of states are of both spins, and are converged to about 5%, except beside narrow peaks and in dips. Those at the Fermi level are averaged over about 0.1 eV, so beside a steep edge they take in its tail.", "The rest of the states lies in shells that aren't named, such as most elements' outer s, or in no orbital, as between the atoms. Most metals' empty p shells aren't projected on, so their neighbours' counts and shares take in part of that weight.", "The empty d shell of Sr is projected on for the shares, and not for the counts.", "The d shell of Sr is wide enough to take in part of the neighbours' states, so its weight at the Fermi level can be too high."], "structure": {"cell": {"a": 17.869, "b": 7.211, "c": 8.112, "beta": 96.81}, "sites": [["Sr", "4e", 0, 0.0675, 0.25], ["Sr", "8f", 0.0926, 0.4045, 0.913], ["Sr", "8f", 0.2134, 0.0768, 0.3215], ["Pd", "8f", 0.1118, 0.21, 0.5835]], "relaxed_in": "r²SCAN", "starting_structure": "a calculated one from the Open Quantum Materials Database"}, "values": {"filled_shells": {"Pd 4d": {"electrons_per_atom": 9.7, "centre_eV": -2.78, "lower_mark_eV": -3.0, "upper_mark_eV": -2.6}}, "states_at_the_fermi_level_per_eV_per_atom": 0.55, "mean_states_per_eV_per_atom_in_ranges_from_the_fermi_level": {"−1.5 to 0 eV": 0.53, "−0.3 to 0 eV": 0.47, "0 to 0.3 eV": 0.65, "0 to 1.5 eV": 1.04}, "shares_at_the_fermi_level_percent": {"Sr 4d": 69, "Pd 4d": 4, "the rest": 27}, "states_at_the_fermi_level_per_eV_per_atom_of_its_element": {"Sr 4d": 0.53, "Pd 4d": 0.07}}, "ground_state": {"method": "r²SCAN", "program": "our DFT code", "energy_above_hull_meV_per_atom": 2, "magnetic_order": "none"}, "notes_on_the_results": {"notes": ["Within 1.5 eV of the Fermi level the density of states, per eV and atom and averaged over about 0.1 eV, is highest (1.52) at +0.75 eV. Within 1.5 eV of the Fermi level it is lowest (0.30) at the lower end of that range."]}, "run_times": {"this_property": ["Our DFT code, r²SCAN single point with density of states, 2 runs (14 atoms, 180 k-points, 800-point k-mesh for the density of states): 1.8 min each on 16 vCPUs (AMD EPYC).", "Of these, the runs added for the analysis of the shells (methods run: r²SCAN) used 29 vCPU-minutes.", "Of these, the runs added for the analysis of the Fermi level (methods run: r²SCAN) used 28 vCPU-minutes.", "A calculation may also rest on runs that weren't added for it."]}}